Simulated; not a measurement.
{"formula": "Tl2Sn2S5", "space_group": "C2/c", "property": "spin–orbit splittings at the band edges", "method": {"name": "r²SCAN with spin–orbit coupling", "program": "dft", "known_error": "In our tests on 11 semiconductors with no atom heavier than tellurium, r²SCAN's split-off energies were typically 5% under the measured ones (in Carrier and Wei, arXiv:cond-mat/0403409), while its gaps are usually too narrow, and its spin splittings have had only one test against measurement (Sakano et al., arXiv:1205.3005)."}, "notes": ["The bands, and so the gap, were made self-consistent with spin–orbit coupling, with no atom moved.", "The crystal has an inversion, which with time reversal keeps every level twofold, so no band's spins are split.", "Coordinates of k are in the reciprocal axes of the conventional cell.", "The remaining notes are on the crystal's structure and ground state.", "The gap in r²SCAN+rVV10 is typically 20 to 30% too narrow, by our tests."], "structure": {"cell": {"a": 11.127, "b": 7.659, "c": 11.554, "beta": 108.38}, "sites": [["Tl", "8f", 0.2205, 0.3263, 0.317], ["Sn", "8f", 0.0934, 0.1577, 0.941], ["S", "4e", 0, 0.674, 0.25], ["S", "8f", 0.0128, 0.1398, 0.1155], ["S", "8f", 0.1962, 0.4515, 0.0396]], "relaxed_in": "r²SCAN+rVV10", "starting_structure": "a measured one from the Crystallography Open Database"}, "values": {"r²SCAN_gap_without_the_coupling_eV": 1.65, "r²SCAN_gap_with_the_coupling_eV": 1.64, "valence_top_at": "near k = (0, 0.42, 0)", "conduction_bottom_at": "near k = (0, 0.17, 0)", "valence_spin_splitting_meV": 0, "valence_spin_splitting_coefficient_α_eV_Å": 0, "conduction_spin_splitting_meV": 0, "conduction_spin_splitting_coefficient_α_eV_Å": 0}, "measured": ["Measured: band gap 1.17 eV."], "ground_state": {"method": "r²SCAN+rVV10", "program": "dft", "energy_above_hull_meV_per_atom": 10, "magnetic_order": "none"}, "notes_on_the_results": {"notes": ["Without the coupling, neither edge is a threefold level that lies clear of the other bands, so no split-off energy is given."]}, "run_times": {"this_property": ["r²SCAN single point (18 atoms, 24 k-points): 12 s on 4 vCPUs (AMD EPYC).", "r²SCAN single point (18 atoms, 96 k-points): 10 s on 16 vCPUs (AMD EPYC).", "r²SCAN single point with band energies, 2 runs (18 atoms, 24 k-points): 8 s (bands at 20 k-points) and 12 s (bands at 51 k-points) on 16 vCPUs (AMD EPYC).", "r²SCAN single point with band energies, 2 runs (18 atoms, 24 k-points): 16 s (bands at 8 k-points) and 17 s (bands at 16 k-points) on 4 vCPUs (AMD EPYC).", "r²SCAN+SOC single point with band energies (18 atoms, 24 k-points, with a search for the band edges over many further k-points): 27 s on 16 vCPUs (AMD EPYC).", "Together these used 18 vCPU-minutes."]}}